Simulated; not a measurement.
{"formula": "TlHg2TcCl8", "space_group": "P-1", "property": "effective masses", "method": {"name": "r²SCAN+rVV10 without spin–orbit coupling or phonons, as the bare bands' conductivity masses, averaged over each edge's carriers at 300 K", "program": "The DFT code and BoltzTraP2 26.3.1", "known_error": "We have no test on magnets or on bands as narrow as its holes', whose masses depend strongly on the functional, and whose real carriers often hop as small polarons."}, "notes": ["A carrier's mass is the harmonic mean over directions.", "The distance to the next band is the least at one k-point, among the states within 0.1 eV of the edge.", "Spin–orbit coupling on its heavy atoms can change the masses markedly.", "The moments are held in their order, which a real crystal may have lost at 300 K. Another order, even of nearly the same energy, can halve or double a heavy mass.", "Values are capped at 50 mₑ. A heavier mass is only rough, and the interpolation's noise can make it far too light.", "The remaining notes are on the crystal's structure and ground state.", "Without a U, the gap in r²SCAN+rVV10 of a compound with moments on an open d shell can be several times too narrow.", "r²SCAN+rVV10 can choose the wrong magnetic order, or give one to a crystal that really has none."], "caution": "Some of these results are doubtful; see the notes after them.", "structure": {"cell": {"a": 5.943, "b": 6.924, "c": 8.565, "alpha": 93.13, "beta": 85.59, "gamma": 118.39}, "sites": [["Tl", "1a", 0, 0, 0], ["Hg", "2i", 0.4504, 0.4841, 0.7571], ["Tc", "1b", 0, 0, 0.5], ["Cl", "2i", 0.0681, 0.79, 0.2925], ["Cl", "2i", -0.0191, 0.7427, 0.6795], ["Cl", "2i", 0.4426, 0.2215, 0.5362], ["Cl", "2i", 0.3939, 0.6991, 0.9762]], "relaxed_in": "r²SCAN+rVV10", "starting_structure": "a calculated one from the Alexandria database"}, "values": {"electron_mass_mₑ": 2.9, "electron_masses_by_direction_mₑ": {"along [110]": 1.1, "at 4° from the normal to the ab plane": 14, "at 11° from [1−10]": 27}, "electron_mass_within_layers_mₑ": 2.0, "electron_density_of_states_mass_mₑ": 5.5, "effective_density_of_conduction_states_at_300_K_per_cm3": 3.3e+20, "distance_to_the_next_conduction_band_of_its_spin_eV": 0.26, "hole_mass_mₑ": 3.0, "hole_masses_by_direction_mₑ": {"at 26° from [011]": 1.4, "at 26° from [11−1]": 3.9, "at 10° from [1−11]": "over 50"}, "hole_mass_within_layers_mₑ": 2.3, "hole_density_of_states_mass_mₑ": 5.9, "effective_density_of_valence_states_at_300_K_per_cm3": 3.6e+20, "distance_to_the_next_valence_band_of_its_spin_eV": 0.61}, "ground_state": {"method": "r²SCAN+rVV10", "program": "dft", "energy_above_hull_meV_per_atom": 68, "magnetic_order": "antiferromagnetic"}, "notes_on_the_results": {"notes": ["Holes: 1.36 mₑ at 26° from [011], 3.91 at 26° from [11−1] and 360 at 10° from [1−11], with a harmonic mean of 3.01. Within the layers the mass runs from 1.53 mₑ at 22° from [111] to 4.98 at 7° from [11−1], with a harmonic mean of 2.34. Their density-of-states mass, with all bands and valleys, is 5.86 mₑ. At the edge's own wavevector, the next band of its spin lies 0.77 eV lower. Among the states within 0.1 eV of the edge, that vertical distance falls to about 0.61 eV.", "The gap of these bands, 0.88 eV, is well under HSE06's, 1.95, so their edges may be other states than the real ones, or have other shapes.", "The magnetic cell is twice as large as the crystal's primitive cell. That folds the bands, so the next band can be the same one, brought from another wavevector.", "The remaining notes are on the crystal's structure and ground state.", "The crystal's relaxation moved far from the starting structure."]}, "run_times": {"this_property": ["r²SCAN+rVV10 single point with band energies, 6 runs (24 atoms, 72 k-points, spin-polarised): from 44 s (bands at 2 k-points) to 4.3 min (bands at 320 k-points) on 16 vCPUs (Intel Xeon), summing to 13 min.", "BoltzTraP2, band interpolation and Boltzmann transport (24 atoms, 6 bands, 567 irreducible k-points): 5 s on 4 vCPUs (Intel Xeon).", "Together these used 3.6 vCPU-hours."]}}